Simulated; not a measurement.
{"reaction": "[As(H₃SiO₄)(OH)₂] + H₄SiO₄ ⇌ [As(H₃SiO₄)₂(OH)] + H₂O", "what": "Exchange of hydroxide, oxide or water for H₄SiO₄, to give As(III) with 2 × silicate, at a net charge of 0", "ligand": {"name": "silicate", "as_a_neutral_molecule": "H₄SiO₄", "SMILES_without_its_movable_protons,_and_with_its_donors_numbered": "[O-:1][Si]([O-:2])([O-:3])[O-:4]"}, "about": "An equilibrium in water at 25 °C and infinite dilution, of the sort that decides what wet etches, cleans and polishes dissolve and keep in solution. A complex here has one central atom, and is given in its lowest form found, with whatever number of bound waters that has. Ions and ligands are crossed to fill series, so many of these species would really precipitate, polymerise or react further, or form too slowly to be seen, and none of that is considered.", "series": ["Exchange of hydroxide, oxide or water for H₄SiO₄, to give M(III) with 2 × silicate, at a net charge of 0", "Exchange of hydroxide, oxide or water for L, with a charge of 0, to give As(III) with 2 × L, at a net charge of 0", "Exchange of hydroxide, oxide or water for H₄SiO₄, to give As(III) with n × silicate, at a net charge of 0", "Exchange of hydroxide, oxide or water for H₄SiO₄, to give As(III) with 2 × silicate, at a net charge of q"], "method": {"solvent": "There are two models of the water, both inside a continuum. The fuller one gives each solute 12 explicit outer waters, beyond any that are bound to its centre. The other has no outer waters. The continuum has no hydrogen bonds, and hydrates small or highly charged ions too weakly, so without outer waters a reaction that neutralises charge is often too favourable by many powers of ten.", "structures": "The learned potential OrbMol-v2, with a cheap continuum and corrections from DFT, searched the number of bound waters, the donors, the protons' places, the shape and the conformation. The lowest forms were then relaxed in B3LYP-D4 by PySCF, in C-PCM water with SMD's radii, with def2-SVP on H to F, def2-TZVP on heavier atoms (less the main groups' f functions), and diffuse functions on N, chalcogens and halogens. They were ranked by their free energy in ωB97M-V, the main method, less 8 kJ/mol for each bound water, which is our estimate of its gain from outer waters. The lowest was given outer waters, as were any close second and any likely form with one or two more bound waters, which may last only among outer ones. The lowest of those was then taken, by that method and the potential's vibrations, or by DFT's own where those were in doubt. It's used in every method. The model with no outer waters uses the form from which that cluster was begun, which needn't be its own lowest. Except under its clusters, a species is described below as it is with no outer waters.", "outer_waters": "The learned potential searched about 250 arrangements of the outer waters on that form, and B3LYP-D4 relaxed the whole of the likeliest cluster in which the solute keeps its protons and ligands. Its vibrations are from one-sided differences of DFT's forces, less the potential's estimate of their anharmonic error. A solute X has the chemical potential of X(H₂O)₁₂, less that of (H₂O)₁₂ at a twelfth of the liquid's concentration. One minimum so stands for the liquid's many arrangements. Bound waters may come off as it relaxes, which leaves more than 12 outer ones, and those further ones are subtracted at water's own chemical potential. The solute's conformation isn't searched again among the waters, so it may keep an inner hydrogen bond that they would really open. A free ligand, or an ion with only water's ligands, usually has the mean of two or three independent searches. Any CCSD(T) value with outer waters is ωB97M-V's, plus what CCSD(T) changes in the reaction without them, in which each proton is for this counted as H₃O⁺ less H₂O. There is none if a species has another form among the waters.", "free_energies": "All methods share the terms for nuclear motion: a rigid rotor with B3LYP-D4's unscaled harmonic vibrations, from differences of its forces, with Grimme's free-rotor entropy for modes under about 100 cm⁻¹. Small imaginary wavenumbers, which waters' nearly free turns often give, count as real. The terms include the spin's multiplicity and the symmetry number, which for a complex and its clusters is that of its donors on the nearest ideal polyhedron, halved if it's chiral and its ligand isn't. A linear complex has the whole molecule's, if that is larger. Other forms, conformers and orbital degeneracy aren't counted. Solutes are at 1 mol/L, and water is the pure liquid.", "energies": "Final energies are single points by PySCF, in the def2-TZVPD basis with density fitting, in SMD's continuum of water at 25 °C, with SMD18's radii for Br and I and at least 2 Å for each metal. Elements past Kr have def2's scalar-relativistic core potentials, and there is no other relativity, no spin–orbit coupling and no counterpoise correction. The second continuum is C-PCM, with 1.2 times the van der Waals radii (1.32 Å for H, and at least 2.4 Å for metals) and no surface tensions. The values in a vacuum are on the same structures. There most ions with two or more negative charges don't bind their last electrons, which only the basis holds in. CCSD(T) is a composite estimate of its basis limit in a vacuum, with ωB97M-V's solvation energy added: Hartree–Fock in quadruple zeta, MP2's correlation extrapolated from triple and quadruple zeta (both by PySCF), and Psi4's DLPNO-CCSD(T) less its local MP2 in triple zeta, with its normal cut-offs, but for a tight one on pairs and looser ones on triples. The bases are jun-cc-pV(n+d)Z for H, B to F and Al to Cl, cc-pwCVnZ for the d block, and aug-cc-pwCVnZ less its highest diffuse shell for the heavier p block, with core potentials from Cu on. The d block's outer cores and the heavier p block's d shells are correlated, and other cores are frozen. On 14 small reactions of ours, the local approximation was 0.014 eV (0.6% of their mean size) from canonical CCSD(T) on average, and at most 0.04 eV (3%), and bound every complex a little too weakly.", "water": "With outer waters, a water molecule's chemical potential is the step from (H₂O)₁₂ to (H₂O)₁₃, by the means of about 16 searches of each. Without them, it's that of one molecule in the continuum, at 55.34 mol/L.", "properties": "Charges, spins and Wiberg's bond orders are of ωB97M-V's orbitals in SMD, in intrinsic atomic orbitals that are built on the free atoms' Hartree–Fock orbitals. The frontier levels are that calculation's too, where the lowest empty one is often a diffuse state, and the dipole is about the centre of mass.", "tests": "Of 464 species that were searched again with twice the starts, 13 came out over 14 kJ/mol lower with outer waters, which is 2.5 powers of ten in a constant, and 13 as much higher. The largest fall was 25 kJ/mol. Of 925 searches of outer waters on ions that had several, 1 ended over 25 kJ/mol above their middle one, or the lower of two. Such a stray is left out, but wouldn't be noticed in a complex with a ligand, which nearly always has only one. In 189 reactions with no outer waters, ωB97M-V/def2-QZVPPD was 2.9 kJ/mol from the main method on average (4.2% of their free energies' mean size). In 189 reactions with no outer waters, ωB97M-V by Psi4 was 0.9 kJ/mol from the main method on average (1.3% of their free energies' mean size).", "runs": "The runs below include those on rival forms, whose warnings needn't apply to the forms that are used."}, "results": [{"model": "with 12 outer waters", "equation": "[As(H₃SiO₄)(OH)₂] + H₄SiO₄ ⇌ [As(H₃SiO₄)₂(OH)] + H₂O", "known_error": "We found too few measured constants of this sort to check it. As a rough guide, this is the check of our binding constants. Against 553 binding constants that were measured, or follow from measured constants, ωB97M-V's values with 12 outer waters were 2.5 powers of ten off on average (50% of their mean size), with a mean error of +1.8.", "scatter": "Independent searches of one solute's outer waters scatter by about 6 kJ/mol, which here is a standard deviation of about 1.5 in the value.", "log₁₀ K of exchange": {"ωB97M-V": -2.4, "PBE0-D3(BJ)": -2.7, "r²SCAN-D4": -3.6, "CCSD(T)": -2.4}, "agreement": "The 4 methods agree in sign, and span 1.2, or 50% of ωB97M-V's value. They share the structures and the model of the water, whose errors aren't in that spread."}, {"model": "with no outer waters", "equation": "[As(H₃SiO₄)(OH)₂] + H₄SiO₄ ⇌ [As(H₃SiO₄)₂(OH)] + H₂O", "known_error": "We found too few measured constants of this sort to check it. As a rough guide, this is the check of our binding constants. Against 553 binding constants that were measured, or follow from measured constants, ωB97M-V's values with no outer waters were 9.3 powers of ten off on average (185% of their mean size), with a mean error of +9.3.", "log₁₀ K of exchange": {"ωB97M-V": -1.1, "PBE0-D3(BJ)": -0.7, "r²SCAN-D4": -1.1, "LC-ωPBE-D3(BJ)": -0.6, "CCSD(T)": -1.1}, "agreement": "The 5 methods agree in sign, and span 0.5, or 45% of ωB97M-V's value. They share the structures and the model of the water, whose errors aren't in that spread.", "in_another_continuum": {"ωB97M-V in C-PCM": -0.7}}], "free_energy's_parts_kJ_per_mol": {"ωB97M-V energy in a vacuum": -13.0, "ωB97M-V SMD solvation": -2.9, "B3LYP-D4 nuclear motion, with spin and symmetry": 22.0, "total with no outer waters": 6.1, "ωB97M-V change to the model with outer waters": 7.5, "total with 12 outer waters": 13.7}, "species": [{"species": "[As(H₃SiO₄)(OH)₂]", "spin": "singlet", "coordination_number": 3, "shape": "trigonal pyramidal", "bonds_to_the_centre": [{"donor": "O of H₃SiO₄", "B3LYP-D4_lengths_Å": [1.813], "ωB97M-V_bond_orders": [0.76]}, {"donor": "OH", "B3LYP-D4_lengths_Å": [1.816, 1.836], "ωB97M-V_bond_orders": [0.8, 0.77]}], "ωB97M-V_charges_e": {"As": 1.41, "H₃SiO₄": -0.56, "OH, on average": -0.42}, "the_ligands'_movable_protons_are_on": {"O": 3}, "most_positive_proton": {"on": "O", "ωB97M-V_charge_e": 0.428, "B3LYP-D4_bond_length_Å": 0.969}, "ωB97M-V_levels_eV": {"highest filled": -10.25, "lowest empty": 0.758}, "ωB97M-V_dipole_D": 9.06, "ωB97M-V_SMD_solvation_energy_kJ_per_mol": -113.4, "CCSD_T1_diagnostic": 0.0137, "B3LYP-D4_zero_point_energy_kJ_per_mol": 196.5, "symmetry_number": 1, "searched": {"relaxations by the learned potential": 220, "constitutions ranked by DFT": 13, "forms that DFT began to relax": 9}, "its_clusters_with_outer_waters": [{"hydrogen_bonds_given_to_the_outer_waters": 5, "hydrogen_bonds_taken_from_them": 4, "ωB97M-V_charge_on_them_e": 0.17, "B3LYP-D4_bonds_to_the_centre_Å": {"O of H₃SiO₄": [1.805], "OH": [1.802, 1.817]}, "ωB97M-V_chemical_potential_less_that_with_no_outer_waters_kJ_per_mol": 1.4}]}, {"species": "H₄SiO₄", "spin": "singlet", "the_ligands'_movable_protons_are_on": {"O": 4}, "most_positive_proton": {"on": "O", "ωB97M-V_charge_e": 0.428, "B3LYP-D4_bond_length_Å": 0.969}, "ωB97M-V_most_negative_donor's_charge_e": -0.92, "ωB97M-V_levels_eV": {"highest filled": -11.719, "lowest empty": 0.585}, "ωB97M-V_dipole_D": 0.04, "ωB97M-V_SMD_solvation_energy_kJ_per_mol": -61.8, "CCSD_T1_diagnostic": 0.011, "B3LYP-D4_zero_point_energy_kJ_per_mol": 146.7, "symmetry_number": 2, "searched": {"relaxations by the learned potential": 176, "constitutions ranked by DFT": 1, "forms that DFT began to relax": 5}, "its_clusters_with_outer_waters": [{"hydrogen_bonds_given_to_the_outer_waters": 4, "hydrogen_bonds_taken_from_them": 5, "ωB97M-V_charge_on_them_e": 0.13, "ωB97M-V_chemical_potential_less_that_with_no_outer_waters_kJ_per_mol": 3.9}, {"hydrogen_bonds_given_to_the_outer_waters": 4, "hydrogen_bonds_taken_from_them": 5, "ωB97M-V_charge_on_them_e": 0.13, "ωB97M-V_chemical_potential_less_that_with_no_outer_waters_kJ_per_mol": 3.7}, {"hydrogen_bonds_given_to_the_outer_waters": 4, "hydrogen_bonds_taken_from_them": 5, "ωB97M-V_charge_on_them_e": 0.12, "ωB97M-V_chemical_potential_less_that_with_no_outer_waters_kJ_per_mol": 6.5}]}, {"species": "[As(H₃SiO₄)₂(OH)]", "spin": "singlet", "coordination_number": 3, "shape": "trigonal pyramidal", "bonds_to_the_centre": [{"donor": "O of H₃SiO₄", "B3LYP-D4_lengths_Å": [1.8, 1.827], "ωB97M-V_bond_orders": [0.78, 0.72]}, {"donor": "OH", "B3LYP-D4_lengths_Å": [1.819], "ωB97M-V_bond_orders": [0.79]}], "ωB97M-V_charges_e": {"As": 1.44, "H₃SiO₄, on average": -0.52, "OH": -0.41}, "the_ligands'_movable_protons_are_on": {"O": 6}, "most_positive_proton": {"on": "O", "ωB97M-V_charge_e": 0.435, "B3LYP-D4_bond_length_Å": 0.969}, "ωB97M-V_levels_eV": {"highest filled": -10.367, "lowest empty": 0.609}, "ωB97M-V_dipole_D": 10.76, "ωB97M-V_SMD_solvation_energy_kJ_per_mol": -147.3, "CCSD_T1_diagnostic": 0.013, "B3LYP-D4_zero_point_energy_kJ_per_mol": 286.1, "symmetry_number": 1, "searched": {"relaxations by the learned potential": 308, "constitutions ranked by DFT": 10, "forms that DFT began to relax": 9}, "B3LYP-D4_harmonic_wavenumbers_cm⁻¹": "13i 43 70 72 122 147 151 174 178 192 212 232 243 247 262 282 305 329 335 343 376 390 408 429 494 503 544 589 631 777 795 804 810 818 863 884 905 915 925 936 957 985 1044 1093 3427 3585 3757 3803 3804 3809 3814", "B3LYP-D4_atoms_Å": "As 0.000 0.000 0.000; O 0.010 1.320 1.263; Si 1.011 2.440 1.863; O 0.211 3.728 2.472; O 1.771 1.738 3.141; O 2.040 2.863 0.663; O -0.936 -1.509 3.001; Si 0.634 -1.725 2.580; O 0.822 -1.237 1.017; O 1.652 -0.950 3.583; O 1.080 -3.290 2.744; O -1.652 -0.603 0.465; H -0.202 4.359 1.864; H 2.353 2.256 3.717; H 2.693 3.563 0.813; H -1.511 -1.184 2.277; H 1.720 0.029 3.492; H 0.514 -3.972 2.352; H -2.348 -0.120 -0.012", "its_clusters_with_outer_waters": [{"hydrogen_bonds_given_to_the_outer_waters": 5, "hydrogen_bonds_taken_from_them": 4, "ωB97M-V_charge_on_them_e": 0.27, "B3LYP-D4_bonds_to_the_centre_Å": {"O of H₃SiO₄": [1.81, 1.832], "OH": [1.806]}, "ωB97M-V_chemical_potential_less_that_with_no_outer_waters_kJ_per_mol": 4.6}], "the_first_cluster's_B3LYP-D4_atoms_Å": "As 0.000 0.000 0.000; O -0.487 1.591 0.767; Si 0.376 2.820 1.411; O -0.570 4.146 1.490; O 0.779 2.456 2.949; O 1.699 3.041 0.476; O -1.688 -1.356 2.769; Si -0.082 -1.106 2.985; O 0.589 -0.795 1.515; O 0.206 0.106 4.040; O 0.630 -2.410 3.660; O -1.660 -0.702 0.106; H -1.055 4.450 0.668; H 1.705 2.602 3.313; H 2.592 3.261 0.874; H -1.986 -1.159 1.851; H 0.322 1.016 3.652; H 0.678 -3.238 3.099; H -2.266 -0.200 -0.512; O -1.872 4.839 -0.711; H -1.510 5.638 -1.124; H -1.703 4.111 -1.363; O 3.124 2.780 4.069; H 3.120 1.931 4.578; H 2.829 3.508 4.671; O 3.376 -2.164 4.056; H 3.687 -2.773 4.743; H 2.396 -2.278 4.036; O -1.365 2.738 -2.396; H -0.380 2.607 -2.343; H -1.545 2.961 -3.323; O 0.033 5.776 3.670; H 0.231 6.662 3.330; H -0.200 5.245 2.874; O 1.334 2.471 -2.190; H 1.556 2.701 -1.257; H 1.773 3.147 -2.729; O 4.049 3.494 1.602; H 4.307 4.428 1.631; H 3.843 3.251 2.538; O 2.005 4.870 5.400; H 2.569 5.637 5.578; H 1.324 5.195 4.761; O 3.482 -3.419 1.557; H 4.236 -4.024 1.487; H 3.588 -2.973 2.430; O 0.988 -4.453 2.011; H 1.042 -5.332 2.416; H 1.922 -4.206 1.789; O 2.759 0.348 5.277; H 3.197 -0.442 4.896; H 1.833 0.246 4.968; O -3.130 0.771 -1.597; H -2.491 1.471 -1.876; H -3.840 1.249 -1.141"}], "run_times": ["a search by a learned potential (OrbMol-v2, with a cheap continuum), with single points and forces by B3LYP-D4 in C-PCM water in PySCF, 2 runs (16 to 22 atoms): 172 to 368 s each on 16 vCPUs (AMD EPYC, Intel Xeon).", "relaxation of the likeliest forms by B3LYP-D4 in C-PCM water, in PySCF, 2 runs (16 to 22 atoms): 695 to 919 s each on 8 vCPUs (AMD EPYC, Intel Xeon).", "a search by a learned potential (OrbMol-v2, with a cheap continuum), with single points by B3LYP-D4 in C-PCM water in PySCF, 2 runs (3 to 9 atoms): 18 to 60 s each on 8 vCPUs (AMD EPYC).", "relaxation of the likeliest forms by B3LYP-D4 in C-PCM water, in PySCF, 2 runs (3 to 9 atoms): 17 to 154 s each on 4 vCPUs (AMD EPYC).", "vibrations by B3LYP-D4 in C-PCM water, in PySCF, 2 runs (3 to 9 atoms): 5 to 172 s each on 4 vCPUs (AMD EPYC).", "def2-TZVPD single points in PySCF, in four functionals in SMD water, and in ωB97M-V also in C-PCM and a vacuum, 13 runs (3 to 19 atoms): 11 to 782 s each on 4 vCPUs (AMD EPYC, Intel Xeon).", "vibrations by B3LYP-D4 in C-PCM water, in PySCF, 2 runs (13 to 19 atoms): 121 to 502 s each on 16 vCPUs (AMD EPYC).", "a search for forms with more bound waters by a learned potential (OrbMol-v2, with a cheap continuum), with single points by B3LYP-D4 in C-PCM water in PySCF, 2 runs (16 to 22 atoms): 43 to 81 s each on 8 vCPUs (AMD EPYC, Intel Xeon).", "a search of outer waters by a learned potential (OrbMol-v2, with a cheap continuum), 5 runs (45 to 55 atoms): 722 to 987 s each on 32 vCPUs (AMD EPYC).", "relaxation with outer waters by B3LYP-D4 in C-PCM water, in PySCF, 4 runs (45 to 49 atoms): 342 to 506 s each on 16 vCPUs (AMD EPYC).", "vibrations with outer waters by B3LYP-D4 in C-PCM water, in PySCF, 8 runs (45 to 55 atoms): 1,294 to 2,153 s each on 32 vCPUs (AMD EPYC, Intel Xeon).", "def2-TZVPD single points in PySCF, in three functionals in SMD water, 4 runs (45 to 49 atoms): 561 to 841 s each on 16 vCPUs (AMD EPYC, Intel Xeon).", "relaxation with outer waters by B3LYP-D4 in C-PCM water, in PySCF (55 atoms): 1,510 s on 32 vCPUs (AMD EPYC).", "def2-TZVPD single points in PySCF, in three functionals in SMD water (55 atoms): 854 s on 32 vCPUs (AMD EPYC)."]}